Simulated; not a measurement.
{"formula": "C16H12ClNO3", "space_group": "P-1", "property": "refractive index and optical absorption", "method": {"name": "r²SCAN+rVV10 by independent particles, moved to HSE06's gap, without excitons, local fields, phonons or spin–orbit coupling", "program": "dft", "known_error": "In our tests on three crystals of molecules or rare-gas atoms the refractive index was 6 to 9% too high, partly because their relaxed cells are denser than the measured ones."}, "notes": ["Local fields, which are strong in a molecule or a molecular ion, would lower the index most along its bonds, and can halve the birefringence, though they hardly changed a carbonate's.", "The onsets rest on HSE06's gap, which is too narrow in such crystals, and leave out excitons, which lower a real edge and so take back much of that error, or reverse it. In our two tests, that gap lay 0.3 and 0.4 eV above the measured edge of absorption.", "Coordinates of k are in the reciprocal axes of the conventional cell.", "The remaining notes are on the crystal's structure and ground state.", "In a crystal of molecules, the gap in r²SCAN+rVV10 was typically 35 to 45% narrower than by G₀W₀ in our tests."], "values": {"refractive_index_at_long_wavelengths": 1.8, "electronic_permittivity": 3.25, "refractive_index_at_589_nm": 1.86, "refractive_index_at_589_nm_by_polarisation": {"at 38° from c": 1.76, "at 33° from b": 1.79, "at 29° from a": 2.02}, "birefringence_at_long_wavelengths": 0.228, "birefringence_at_589_nm": 0.265, "abbe_number": 19, "onset_of_direct_absorption_at_1_per_μm_eV": 3.48, "onset_above_band_gap_eV": 0.07, "onset_of_direct_absorption_at_10_per_μm_eV": 4.28, "direct_absorption_at_589_nm_per_μm": 0, "efficiency_of_an_ideal_solar_cell_0.5_μm_thick_by_direct_absorption_percent": 0.8}, "structure": {"cell": {"a": 6.936, "b": 7.586, "c": 12.878, "alpha": 99.2, "beta": 101.5, "gamma": 96.15}, "sites": [["C", "2i", 0.0162, 0.1083, 0.3248], ["C", "2i", 0.0396, 0.7775, 0.0272], ["C", "2i", 0.0714, 0.9576, 0.3665], ["C", "2i", 0.0705, 0.6855, 0.9311], ["C", "2i", 0.0793, 0.1635, 0.6186], ["C", "2i", 0.0913, 0.411, 0.1449], ["C", "2i", 0.1488, 0.2261, 0.9503], ["C", "2i", 0.1811, 0.8627, 0.6984], ["C", "2i", 0.2396, 0.4012, 0.5689], ["C", "2i", 0.2783, 0.1366, 0.6405], ["C", "2i", 0.2838, 0.414, 0.1264], ["C", "2i", 0.3096, 0.3216, 0.028], ["C", "2i", 0.3302, 0.9848, 0.6791], ["C", "2i", 0.3995, 0.2838, 0.6054], ["C", "2i", 0.4202, 0.6097, 0.3126], ["C", "2i", 0.4592, 0.5092, 0.2098], ["H", "2i", 0.0683, 0.6375, 0.4584], ["H", "2i", 0.0639, 0.4842, 0.2188], ["H", "2i", 0.1313, 0.2052, 0.3116], ["H", "2i", 0.1683, 0.1555, 0.8739], ["H", "2i", 0.2184, 0.6862, 0.9159], ["H", "2i", 0.2264, 0.9417, 0.3907], ["H", "2i", 0.2194, 0.7432, 0.7291], ["H", "2i", 0.3127, 0.7017, 0.2938], ["H", "2i", 0.3488, 0.5113, 0.3522], ["H", "2i", 0.4578, 0.3256, 0.0126], ["H", "2i", 0.4598, 0.6946, 0.5104], ["H", "2i", 0.4828, 0.9578, 0.6916], ["O", "2i", 0.2696, 0.5379, 0.5302], ["O", "2i", 0.3707, 0.4971, 0.8019], ["O", "2i", 0.4622, 0.208, 0.5114], ["N", "2i", 0.0619, 0.3224, 0.5769], ["Cl", "2i", 0.2458, 0.8964, 0.1209]], "relaxed_in": "r²SCAN+rVV10", "starting_structure": "a measured one from the Crystallography Open Database"}, "ground_state": {"method": "r²SCAN+rVV10", "program": "dft", "energy_above_hull_meV_per_atom": 245, "magnetic_order": "none"}, "notes_on_the_results": {"notes": ["Every transition is moved up by 0.79 eV, which makes the least direct gap 3.44 eV, as in HSE06. The band gap in HSE06 is 3.41 eV, and without phonons nothing is absorbed between the two.", "The transition across r²SCAN+rVV10's least direct gap, at a point near k = (0.27, −0.44, 0.09), is weak: its Kane energy 2|p|²/m is 0.02 eV, as a mean over polarisations. The first transition at that point whose mean Kane energy is 1 eV or more lies 0.86 eV higher.", "Some polarisation reaches 1 per μm at 3.44 eV, and at 4.15 eV all of them do, a spread of 0.71 eV. The first polarisation lies at 47° from b and the last at 23° from a, 80° apart. In between, the strongest absorption falls back to 0.62 per μm, at 3.64 eV.", "Up to 10 eV, the mean ε₂, smoothed by 0.1 eV, has peaks of 3.5 at 4.5 eV, 3.9 at 5.4 eV, 2.9 at 6.1 eV and 2.0 at 7.4 eV."]}, "run_times": {"this_property": ["HSE06 single point with band energies (66 atoms, 18 k-points, bands at 8 k-points): 82 s on 32 vCPUs (Intel Xeon).", "r²SCAN+rVV10 single point with independent-particle optics (66 atoms, 32 k-points, 16-point k-mesh for the optics, 264 bands, k·p interpolation between the k-points): 38 s on 16 vCPUs (Intel Xeon).", "r²SCAN+rVV10 single point with independent-particle optics (66 atoms, 32 k-points, 1 k-point for the optics, 92 empty bands): 42 s on 16 vCPUs (Intel Xeon).", "Together these used 65 vCPU-minutes."]}}